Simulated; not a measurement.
{"formula": "PtAgSb6", "space_group": "C2/m", "property": "relaxed structure and formation energy", "method": {"name": "r²SCAN+rVV10", "program": "dft"}, "notes": ["A learned potential took the relaxation's first steps, and DFT finished it. No distortion of lower symmetry was looked for, except any that an order of spins or orbitals brings, so the crystal may be unstable against one.", "The values with spin–orbit coupling rest on a further run, with no atom moved. All the others leave it out.", "The hull is built from a list of measured and predicted phases of these elements, in the same method. Most of those were relaxed by a learned potential and then loosely by DFT, which in a few left the potential's cell as it was.", "In our tests the cohesive energies of 22 transition metals missed by 0.4 eV per atom on average, and a compound carries its elements' errors in proportion.", "The states at the Fermi level are averaged over about 0.1 eV.", "A label such as Sb1 counts that element's sites, in the structure's order.", "The formation energy is relative to fcc Pt, fcc Ag and rhombohedral Sb.", "Our list of phases has no other structure of this formula, so none was compared."], "structure": {"cell": {"a": 13.483, "b": 9.533, "c": 9.648, "beta": 134.26}, "sites": [["Pt", "4e", 0.25, 0.25, 0], ["Ag", "4f", 0.25, 0.25, 0.5], ["Sb", "4i", 0.1395, 0, 0.2917], ["Sb", "4i", 0.1607, 0, 0.0126], ["Sb", "8j", 0.0064, 0.3475, 0.8557], ["Sb", "8j", 0.15, 0.1523, 0.6591]], "relaxed_in": "r²SCAN+rVV10", "before_relaxation": {"source": "a calculated one from the Alexandria database", "space_group": "C2/m", "cell": {"a": 13.654, "b": 9.64, "c": 9.773, "beta": 134.29}, "sites": [["Pt", "4e", 0.25, 0.25, 0], ["Ag", "4f", 0.25, 0.25, 0.5], ["Sb", "4i", 0.1393, 0, 0.2912], ["Sb", "4i", 0.1603, 0, 0.0107], ["Sb", "8j", 0.0065, 0.3466, 0.8563], ["Sb", "8j", 0.1512, 0.152, 0.6604]]}}, "values": {"formation_energy_eV_per_atom": -0.079, "energy_above_hull_meV_per_atom": 120, "cohesive_energy_eV_per_atom": 3.34, "band_gap_eV": 0.0, "states_at_fermi_level_per_eV_per_atom": 0.43, "unenhanced_sommerfeld_coefficient_mJ_per_K2_per_mol_of_atoms": 1.0, "density_g_per_cm3": 7.73, "volume_Å3_per_atom": 27.75, "magnetic_order": "none", "formation_energy_with_spin_orbit_eV_per_atom": -0.07, "band_gap_with_spin_orbit_eV": 0.0, "states_at_fermi_level_with_spin_orbit_per_eV_per_atom": 0.43, "dimensions_of_bonding": 3, "is_polar": false, "nearest_neighbours_Å": {"Pt–Sb": 2.68, "Ag–Sb": 2.79}, "neighbours": {"Pt": "6 Sb (2 at 2.68, 2 at 2.70 and 2 at 2.71 Å) [octahedron, angles 84 to 96°]", "Ag": "6 Sb (2 at 2.79, 2 at 2.82 and 2 at 2.83 Å) [octahedron, angles 80 to 100°]", "Sb1": "2 Ag at 2.79 Å and 2 Sb at 2.90 Å", "Sb2": "2 Pt at 2.71 Å and 2 Sb at 2.90 Å", "Sb3": "1 Pt at 2.68 Å, 1 Ag at 2.83 Å and 2 Sb at 2.91 Å", "Sb4": "1 Pt at 2.70 Å, 1 Ag at 2.82 Å and 2 Sb at 2.90 and 2.91 Å"}, "lowest_mixture_of_other_formulas": [{"formula": "Sb", "share_of_atoms": 0.5}, {"formula": "PtSb2", "space_group": "Pa-3", "share_of_atoms": 0.375, "formation_energy_eV_per_atom": -0.53, "structure_is_from": "the Materials Project"}, {"formula": "Ag", "share_of_atoms": 0.125}], "energy_above_that_mixture_meV_per_atom": 120}, "notes_on_the_results": {"notes": ["No moments survive from a start with parallel spins."], "on_the_method": {"known_error": "On compounds with a large volume per atom in our tests, it missed measured formation enthalpies by 0.06 eV per atom and volumes by 1.7% on average. Its competing phases and elements may have used any of our builds. Put on one zero, their energies agreed within 0.13 meV per atom in nine of ten, but about one magnetic run in fifty ended in another state."}}, "run_times": {"relaxation_and_ground_state": ["The learned potential PET-MAD, first guess at the structure, which DFT may not use (16 atoms): 12 s on 4 vCPUs (Intel Xeon).", "r²SCAN+rVV10 single point, 4 runs (16 atoms): from 10 s (72 k-points, light settings) to 72 s (192 k-points) on 16 vCPUs (Intel Xeon), summing to 2.0 min.", "r²SCAN+rVV10 relaxation, 2 runs (16 atoms): 15 s (105 k-points, 6 steps) and 78 s (192 k-points, 5 steps) on 16 vCPUs.", "r²SCAN+rVV10 single point with band energies (16 atoms, 105 k-points, bands at 171 k-points): 22 s on 16 vCPUs (AMD EPYC).", "r²SCAN+rVV10 single point with density of states (16 atoms, 45 k-points, 360-point k-mesh for the density of states): 20 s on 16 vCPUs (Intel Xeon).", "r²SCAN+rVV10+SOC single point with density of states (16 atoms, 45 k-points, 360-point k-mesh for the density of states): 80 s on 16 vCPUs (Intel Xeon).", "Together these used 90 vCPU-minutes."]}}